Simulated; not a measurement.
{"formula": "KBiP2S6", "space_group": "P2_1", "property": "spin–orbit splittings at the band edges", "method": {"name": "r²SCAN with spin–orbit coupling", "program": "dft", "known_error": "In our tests on 11 semiconductors with no atom heavier than tellurium, r²SCAN's split-off energies were typically 5% under the measured ones (in Carrier and Wei, arXiv:cond-mat/0403409), while its gaps are usually too narrow, and its spin splittings have had only one test against measurement (Sakano et al., arXiv:1205.3005)."}, "notes": ["The bands, and so the gap, were made self-consistent with spin–orbit coupling, with no atom moved.", "Coordinates of k are in the reciprocal axes of the conventional cell.", "The remaining notes are on the crystal's structure and ground state.", "Without spin–orbit coupling, the gap in r²SCAN of a compound of Pb, Bi or Po can be far wider than the real one, as it is in PbTe and Bi₂Te₃.", "With spin–orbit coupling a gap in r²SCAN is usually too narrow, so it needn't be nearer the real one than the gap without."], "values": {"r²SCAN_gap_without_the_coupling_eV": 2.53, "r²SCAN_gap_with_the_coupling_eV": 1.83, "valence_top_at": "near k = (0.48, 0, −0.01)", "conduction_bottom_at": "near k = (0.21, 0, 0.4)", "valence_spin_splitting_meV": 3, "valence_spin_splitting_coefficient_α_eV_Å": 0.08, "conduction_spin_splitting_meV": 130}, "measured": ["Measured: band gap 2.3 eV (powder, 295 K, UV-vis diffuse reflectance).", "Measured: optical gap 2.3 eV (give or take 0.1, at room temperature, by diffuse reflectance, on a powder)."], "structure": {"cell": {"a": 6.69, "b": 7.551, "c": 9.942, "beta": 92.17}, "sites": [["K", "2a", 0.1981, 0, 0.0022], ["Bi", "2a", 0.2931, 0.7408, 0.485], ["P", "2a", 0.187, 0.2894, 0.328], ["P", "2a", 0.2977, 0.5121, 0.2013], ["S", "2a", 0.0741, 0.7033, 0.7521], ["S", "2a", 0.0901, 0.7032, 0.2291], ["S", "2a", 0.1549, 0.4026, 0.5152], ["S", "2a", 0.3265, 0.4279, 0.0159], ["S", "2a", 0.407, 0.1005, 0.3288], ["S", "2a", 0.4492, 0.0897, 0.69]], "relaxed_in": "r²SCAN", "starting_structure": "a measured one from the Crystallography Open Database"}, "ground_state": {"method": "r²SCAN", "program": "dft", "energy_above_hull_meV_per_atom": 0, "magnetic_order": "none"}, "notes_on_the_results": {"notes": ["Without the coupling, neither edge is a threefold level that lies clear of the other bands, so no split-off energy is given.", "Spins at the valence edge: the band's two branches lie 3.4 meV apart. The edge lies 0.021 Å⁻¹ from the zone-boundary point k = (0.5, 0, 0), where time reversal makes them meet, and under 1 meV higher than the band there. Near that point they part by 2αk, with a linear coefficient α of 0.08 eV Å roughly along [3 0 1] and next to nothing across it. The spins keep mostly to one axis, roughly along [1 0 −3]. Their component along it makes up 95% of their squared length, with each direction of k weighted by its splitting squared.", "Spins at the conduction edge: the band's two branches lie 133 meV apart, with their spins along [1 0 −1]. The edge is a valley away from the k-points at which time reversal makes them meet, so it has no Rashba coefficient. Of such points the band comes nearest to the edge at the zone-boundary point k = (0, 0, 0.5), 47 meV higher, near which its branches part by 2αk, with α of 0.39 eV Å along [2 0 −1], 0.31 along [0 1 0], and 0.23 at right angles to both."]}, "run_times": {"this_property": ["r²SCAN+SOC single point with band energies (20 atoms, 24 k-points, with a search for the band edges): 18 min on 16 vCPUs (Intel Xeon)."]}}